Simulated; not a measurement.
{"material": "amorphous Si₆₀Ca₂₉Mg₁₁ oxynitride with 53% N", "family": "silicate glasses and oxynitrides", "design": {"base": "Si", "second": "Ca", "second_percent": 29, "third": "Mg", "third_percent": 11, "fourth": null, "fourth_percent": 0, "nitrogen": 53}, "nominal_atomic_percent": {"Ca": 12.8, "Mg": 4.86, "N": 29.6, "O": 26.25, "Si": 26.49}, "method": "One cell of this glass, which learned potentials quenched from the melt and DFT then relaxed. One cell's values scatter about the glass's. Springs kept the hot anions from pairing. So fast a quench leaves more disorder than a real glass has, and the composition may really crystallise or unmix. VASP then calculated the cells in r²SCAN+rVV10 at one k-point, without spin. A cell counts as relaxed if no force is over 0.15 eV/Å. A learned potential proposes how the ions follow a strain or a field, and directions in which it slides are pinned. That can leave one cell's modulus a fifth too high. The moduli are Voigt's averages, an upper bound. Neighbours are counted within 1.32 times the cation's usual distance to its three nearest anions, and their means are over the cations. The mean bond length averages each kind of bond's median. The formation energy is from the elements' crystals and molecules, whose runs had their own cutoff and k-meshes, with no correction. The electrons' responses are plain r²SCAN's. The spectrum is of independent electrons on a finer mesh, with the empty bands raised by HSE06's shift. Tauc's line is fitted where α is 30,000 to 200,000 per cm, and no gap is given where it ends well below the cells' lowest transitions. The index is at 633 nm, from ε∞ in a finite field, with that spectrum's dispersion.", "check_against_measurements": {"summary": "Against measurements on dense films and bulk glasses of oxides and oxynitrides, this method's mean error, and its root-mean-square error in a change, were: density 1% low and 5% (45 cases); Young's modulus 18% low and 21% (29 cases); index 1% high and 3% (34 cases); dielectric constant κ 3% low and 37% (76 cases); Tauc gap 13% low and 23% (31 cases, and 1 with no value). Over amorphous materials of all sorts, they were 1% high and 2% for 50 bond lengths, and 1% high and 13% for 53 coordination numbers. No formation energy or thermal conductivity was compared.", "properties": {"density": {"bar": "met", "least_change_taken_as_resolved": "12%"}, "Young's modulus": {"bar": "missed, with an error in a change of 21% (23% among films), against a bar of 11% and 64% for predicting no change", "least_change_taken_as_resolved": "26%"}, "refractive index": {"bar": "missed, with an error in a change of 4.1% among films, against a bar of 3.5% and 19% for predicting no change", "least_change_taken_as_resolved": "7%"}, "dielectric constant κ": {"bar": "missed, with an error in a change of 37% (45% among films), against a bar of 15% and 90% for predicting no change", "least_change_taken_as_resolved": "45%"}, "Tauc gap": {"bar": "missed, with an error in a change of 23%, against a bar of 9% and 39% for predicting no change", "least_change_taken_as_resolved": "26%"}, "mean bond length": {"bar": "missed, with an error in a change of 2.7% among films, against a bar of 2% and 22% for predicting no change", "least_change_taken_as_resolved": "4%"}, "mean coordination number": {"bar": "missed, with an error in a change of 13% (15% among films), against a bar of 10% and 69% for predicting no change", "least_change_taken_as_resolved": "17%"}}}, "atoms_in_the_cell": {"Ca": 13, "Mg": 5, "N": 30, "O": 27, "Si": 27}, "density_g_per_cm3": 2.877, "youngs_modulus_gpa": 130.383, "mean_coordination": 4.644, "mean_bond_length_angstrom": 2.026, "formation_energy_ev_per_atom": -2.116, "static_dielectric_constant": 9.306, "refractive_index": 1.84, "tauc_gap_ev": 4.778, "bulk_modulus_gpa": 91.662, "shear_modulus_gpa": 51.619, "electronic_dielectric_constant": 3.297, "hse06_gap_between_levels_at_gamma_ev": 3.646, "failures": [], "structure_from_the_learned_potential": {"cubic_cell_side_angstrom": 10.938, "positions_angstrom": {"Ca": [[0.453, 2.526, 4.866], [7.297, 0.67, 10.618], [9.737, 7.439, 5.145], [7.396, 9.621, 8.231], [10.007, 3.272, 9.5], [7.146, 4.669, 7.225], [5.032, 8.542, 5.631], [1.395, 5.592, 3.857], [2.888, 0.603, 8.733], [3.461, 0.868, 2.629], [9.149, 5.37, 0.788], [3.742, 3.875, 0.307], [1.508, 8.798, 10.515]], "Mg": [[9.408, 8.613, 0.501], [4.07, 6.465, 8.946], [5.842, 9.278, 2.583], [0.367, 0.269, 2.0], [6.444, 3.409, 2.278]], "N": [[4.465, 2.148, 7.045], [9.184, 9.656, 4.662], [2.906, 6.414, 10.72], [10.87, 6.807, 10.424], [4.879, 7.935, 0.953], [7.692, 7.246, 0.79], [8.942, 9.873, 9.999], [6.067, 10.714, 6.274], [1.692, 10.254, 3.388], [1.074, 5.147, 9.019], [2.673, 1.263, 4.995], [3.537, 4.841, 7.591], [10.359, 4.867, 4.916], [6.527, 7.553, 3.606], [7.776, 5.495, 5.168], [2.769, 2.926, 9.091], [9.196, 3.629, 7.262], [1.944, 9.495, 6.323], [3.447, 5.706, 2.478], [1.089, 7.851, 8.016], [0.751, 10.549, 8.955], [10.094, 3.024, 0.99], [9.502, 0.832, 2.713], [5.258, 6.216, 5.803], [9.903, 9.778, 7.283], [9.057, 6.329, 2.919], [0.952, 3.747, 6.796], [3.605, 4.042, 4.887], [5.513, 3.731, 9.223], [9.136, 1.269, 8.688]], "O": [[2.548, 6.61, 5.821], [4.734, 10.135, 3.983], [6.055, 4.578, 0.767], [1.07, 3.513, 3.008], [1.37, 4.384, 0.61], [7.041, 2.243, 7.158], [5.861, 0.478, 8.818], [1.59, 1.676, 1.246], [7.515, 2.118, 1.326], [2.408, 8.131, 1.797], [9.004, 1.168, 5.926], [8.504, 3.585, 3.14], [7.033, 0.047, 3.571], [5.251, 1.777, 4.519], [3.452, 9.905, 10.244], [6.05, 8.882, 9.994], [8.056, 4.603, 9.835], [4.33, 3.075, 2.357], [0.184, 9.276, 1.468], [3.839, 7.95, 7.645], [0.336, 0.354, 5.534], [8.269, 9.164, 2.261], [10.135, 6.103, 7.395], [5.96, 6.313, 9.759], [5.382, 10.578, 1.062], [5.799, 4.814, 3.516], [0.637, 7.693, 3.762]], "Si": [[3.894, 2.32, 5.393], [1.182, 8.772, 2.734], [6.488, 4.664, 10.175], [10.401, 4.562, 6.58], [3.474, 6.943, 1.354], [0.771, 3.084, 1.502], [8.599, 10.455, 3.327], [9.771, 10.667, 5.81], [4.227, 3.355, 8.281], [7.856, 7.446, 2.512], [0.149, 6.548, 8.664], [8.963, 2.307, 2.043], [4.792, 9.481, 0.036], [1.351, 5.72, 10.598], [4.199, 4.443, 3.261], [2.414, 7.89, 6.892], [0.655, 9.51, 7.605], [8.682, 2.056, 7.264], [5.826, 0.233, 4.662], [3.807, 5.416, 5.995], [6.351, 6.073, 4.506], [6.273, 7.468, 10.924], [1.813, 10.74, 5.01], [5.857, 1.113, 7.333], [9.928, 10.722, 8.955], [1.957, 4.064, 8.061], [8.919, 5.0, 4.031]]}}, "structure_relaxed_by_dft": {"cubic_cell_side_angstrom": 10.915, "positions_angstrom": {"Ca": [[0.441, 2.507, 4.87], [7.28, 0.638, 10.609], [9.766, 7.434, 5.124], [7.353, 9.577, 8.21], [9.981, 3.27, 9.467], [7.103, 4.637, 7.202], [5.015, 8.517, 5.591], [1.403, 5.555, 3.834], [2.896, 0.599, 8.755], [3.484, 0.859, 2.606], [9.133, 5.357, 0.805], [3.751, 3.873, 0.306], [1.489, 8.775, 10.495]], "Mg": [[9.374, 8.596, 0.5], [4.071, 6.447, 8.921], [5.871, 9.296, 2.581], [0.379, 0.266, 1.979], [6.438, 3.399, 2.28]], "N": [[4.438, 2.146, 7.033], [9.168, 9.625, 4.627], [2.917, 6.388, 10.69], [10.846, 6.8, 10.414], [4.879, 7.916, 0.956], [7.687, 7.224, 0.795], [8.901, 9.844, 9.968], [6.042, 10.69, 6.27], [1.708, 10.223, 3.366], [1.054, 5.127, 9.019], [2.65, 1.273, 4.968], [3.508, 4.83, 7.581], [10.355, 4.861, 4.905], [6.515, 7.545, 3.61], [7.774, 5.486, 5.167], [2.759, 2.922, 9.097], [9.146, 3.627, 7.233], [1.933, 9.471, 6.303], [3.442, 5.705, 2.488], [1.088, 7.83, 8.0], [0.742, 10.527, 8.946], [10.08, 3.014, 0.958], [9.494, 0.84, 2.696], [5.252, 6.19, 5.802], [9.872, 9.743, 7.263], [9.062, 6.341, 2.922], [0.929, 3.726, 6.801], [3.595, 4.037, 4.875], [5.508, 3.739, 9.202], [9.11, 1.266, 8.667]], "O": [[2.542, 6.592, 5.793], [4.726, 10.115, 3.971], [6.053, 4.591, 0.777], [1.042, 3.478, 3.008], [1.392, 4.391, 0.649], [7.011, 2.231, 7.147], [5.814, 0.48, 8.822], [1.606, 1.667, 1.226], [7.498, 2.117, 1.31], [2.394, 8.11, 1.759], [8.98, 1.159, 5.908], [8.494, 3.605, 3.104], [7.021, 0.062, 3.564], [5.238, 1.778, 4.509], [3.431, 9.861, 10.23], [6.054, 8.883, 9.993], [8.054, 4.613, 9.82], [4.335, 3.068, 2.347], [0.164, 9.246, 1.471], [3.838, 7.921, 7.622], [0.33, 0.335, 5.496], [8.216, 9.166, 2.239], [10.093, 6.095, 7.388], [5.964, 6.313, 9.724], [5.343, 10.578, 1.072], [5.799, 4.806, 3.513], [0.664, 7.657, 3.748]], "Si": [[3.874, 2.319, 5.379], [1.188, 8.751, 2.717], [6.48, 4.673, 10.154], [10.363, 4.552, 6.567], [3.475, 6.925, 1.345], [0.775, 3.069, 1.487], [8.583, 10.446, 3.306], [9.745, 10.63, 5.789], [4.213, 3.353, 8.277], [7.842, 7.441, 2.517], [0.142, 6.532, 8.657], [8.952, 2.31, 2.023], [4.776, 9.457, 0.048], [1.35, 5.708, 10.588], [4.199, 4.436, 3.257], [2.406, 7.875, 6.873], [0.653, 9.493, 7.588], [8.65, 2.049, 7.243], [5.816, 0.237, 4.659], [3.794, 5.402, 5.99], [6.349, 6.061, 4.506], [6.271, 7.454, 10.907], [1.816, 10.712, 4.989], [5.823, 1.107, 7.328], [9.896, 10.694, 8.931], [1.936, 4.046, 8.062], [8.914, 5.004, 4.023]]}}, "run_times": ["melt and quench on the learned potential PET-MAD-S 1.6 (with VASP's single points, to correct its pressure), 6 runs (99 to 102 atoms): 7,557 to 8,608 s each on 4 vCPUs (AMD EPYC).", "r²SCAN+rVV10 relaxation in VASP, 6 runs (99 to 102 atoms): 465 to 1,894 s each on 16 vCPUs (AMD EPYC, Intel Xeon).", "r²SCAN response to a field in VASP, 4 runs (99 to 102 atoms): 676 to 1,509 s each on 16 vCPUs (AMD EPYC, Intel Xeon).", "r²SCAN+rVV10 force constants in VASP, 4 runs (99 to 102 atoms): 393 to 797 s each on 16 vCPUs (AMD EPYC, Intel Xeon).", "r²SCAN+rVV10 elastic constants in VASP, 6 runs (99 to 102 atoms): 664 to 1,036 s each on 16 vCPUs (AMD EPYC, Intel Xeon).", "HSE06 levels in VASP, 4 runs (99 to 102 atoms): 161 to 203 s each on 16 vCPUs (AMD EPYC).", "r²SCAN optical spectrum in VASP, 4 runs (99 to 102 atoms): 392 to 840 s each on 16 vCPUs (AMD EPYC, Intel Xeon)."]}